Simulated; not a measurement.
{"formula": "Co2FeSi", "space_group": "P4/mmm", "property": "relaxed structure and formation energy", "method": {"name": "r²SCAN", "program": "dft", "known_error": "On magnetic metals in our tests, it missed measured formation enthalpies by 0.08 eV per atom and volumes by 2% on average. Its competing phases and elements may have used any of our builds. Put on one zero, their energies agreed within 0.13 meV per atom in nine of ten, but about one magnetic run in fifty ended in another state."}, "notes": ["A learned potential took the relaxation's first steps, and DFT finished it. No distortion of lower symmetry was looked for, except any that an order of spins or orbitals brings, so the crystal may be unstable against one.", "The hull is built from a list of measured and predicted phases of these elements, in the same method. Most of those were relaxed by a learned potential and then loosely by DFT, which in a few left the potential's cell as it was.", "In our tests the cohesive energies of 22 transition metals missed by 0.4 eV per atom on average, and a compound carries its elements' errors in proportion.", "The states at the Fermi level are averaged over about 0.1 eV.", "r²SCAN puts the magnetic metals Cr, Fe and Co too low in energy beside many of their compounds, so one that has been made can seem unstable, most of all where that element is among its competing phases. In our tests, the formation energies of CoSb, Co₂P, Zr₂Co, HfCo₂, FeGe, FeSi and Cr₃Si lay about 0.1 to 0.2 eV per atom above measured ones, but those of Pt's alloys with Cr or Fe (CrPt₃, FePt, FePt₃ and Fe₃Pt) lay about as far below.", "r²SCAN can give a metal moments that are too large, or that the real one lacks, and can choose the wrong order."], "structure": {"cell": {"a": 2.823, "c": 5.518}, "sites": [["Co", "2g", 0, 0, 0.2575], ["Fe", "1c", 0.5, 0.5, 0], ["Si", "1d", 0.5, 0.5, 0.5]], "relaxed_in": "r²SCAN", "before_relaxation": {"source": "a calculated one from the Alexandria database", "space_group": "P4/mmm", "cell": {"a": 2.71, "c": 5.992}, "sites": [["Co", "2g", 0, 0, 0.2719], ["Fe", "1c", 0.5, 0.5, 0], ["Si", "1d", 0.5, 0.5, 0.5]]}}, "values": {"formation_energy_eV_per_atom": -0.303, "energy_above_hull_meV_per_atom": 114, "cohesive_energy_eV_per_atom": 5.0, "band_gap_eV": 0.0, "states_at_fermi_level_per_eV_per_atom": 0.39, "unenhanced_sommerfeld_coefficient_mJ_per_K2_per_mol_of_atoms": 0.92, "density_g_per_cm3": 7.62, "volume_Å3_per_atom": 10.99, "magnetic_order": "ferromagnetic", "kind_of_order_is_decided_in_this_method": true, "net_moment_μB_per_formula_unit": 5.79, "dimensions_of_bonding": 3, "is_polar": false, "nearest_neighbours_Å": {"Co–Si": 2.4, "Co–Fe": 2.45}, "neighbours": {"Co": "4 Si at 2.40 Å, 4 Fe at 2.45 Å and 6 Co (1 at 2.68, 4 at 2.82 and 1 at 2.84 Å)", "Fe": "8 Co at 2.45 Å, 2 Si at 2.76 Å and 4 Fe at 2.82 Å", "Si": "8 Co at 2.40 Å, 2 Fe at 2.76 Å and 4 Si at 2.82 Å"}, "lowest_mixture_of_other_formulas": [{"formula": "Fe4Co5Si3", "space_group": "Imm2", "share_of_atoms": 0.6, "formation_energy_eV_per_atom": -0.4, "structure_is_from": "our own calculations"}, {"formula": "FeCo5Si2", "space_group": "P4/mmm", "share_of_atoms": 0.4, "formation_energy_eV_per_atom": -0.334, "structure_is_from": "our own calculations"}], "energy_above_that_mixture_meV_per_atom": 71}, "measured": ["Measured on Co2FeSi (Fm-3m): formation enthalpy -154 kJ/mol, or -0.398 eV/atom (powder, 298 K, high-temperature direct synthesis calorimetry).", "Measured on Co2FeSi (Fm-3m): formation enthalpy -154 kJ/mol (powder, 298 K, high-temperature direct synthesis calorimetry).", "Measured on Co2FeSi (phase not stated): saturation moment per atom 1.49 μB (5 K, SQUID magnetometry).", "Measured on Co2FeSi (L2_1, Fm-3m): saturation moment per atom 1.477 μB (10.2 K).", "Measured on FeCo2Si (Fm-3m): saturation moment per atom 1.48 μB (1.8 K, SQUID magnetometry)."], "notes_on_the_results": {"notes": ["The formation energy is relative to ferromagnetic fcc Co (lower in r²SCAN than its usual form), ferromagnetic bcc Fe and diamond Si.", "The crystal lies 114 meV per atom above another structure of this formula, one from the Materials Project in space group Fm-3m. That structure has a formation energy of −0.416 eV per atom and 11.0 Å³ per atom, and is listed with 4 atoms in its primitive cell. On its own mesh of k-points, that structure's gap is zero in r²SCAN. The Materials Project or the COD lists a sample in that space group."]}, "run_times": {"relaxation_and_ground_state": ["The learned potential PET-OMat, first guess at the structure, which DFT may not use (4 atoms): 5 s on 4 vCPUs (AMD EPYC).", "r²SCAN single point, 23 runs: from 6 s (4 atoms, 196 k-points, spin-polarised) to 24 s (8 atoms, 512 k-points, spin-polarised, light settings) on 4 vCPUs (AMD EPYC), summing to 4.4 min.", "r²SCAN single point, 3 runs (spin-polarised, light settings): from 7 s (8 atoms, 500 k-points) to 11 s (16 atoms, 256 k-points) on 16 vCPUs (AMD EPYC), summing to 26 s.", "r²SCAN relaxation, 2 runs (4 atoms, spin-polarised): 15 s (968 k-points, 5 steps) and 24 s (800 k-points, 7 steps) on 4 vCPUs (AMD EPYC).", "r²SCAN relaxation, 7 runs (spin-polarised): from 7 s (8 atoms, 484 k-points, 5 steps) to 30 s (4 atoms, 4,624 k-points, 5 steps) on 16 vCPUs (AMD EPYC), summing to 99 s.", "r²SCAN single point with band energies (4 atoms, 4,624 k-points, bands at 423 k-points, spin-polarised): 11 s on 16 vCPUs (AMD EPYC).", "Together these used 57 vCPU-minutes."]}}